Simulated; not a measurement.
{"material": "amorphous SiO₂/largely crystalline HfO₂ with an oxide layer of 75% Al and 25% V", "family": "dipole layers between amorphous silica and largely crystalline hafnia", "design": {"dopant": "V", "codopant": "Al", "share": 75}, "added_cations_1e14_per_cm2": {"Al": 5.44, "V": 1.81}, "method": "Learned potentials made this structure. NEP89 quenched the two films, and PET-MAD relaxed them, and then, with every mass set to 25 u, melted the middle of the stack at 5000 K, held it at 3200 K for 4.5 ps, cooled it to 1400 K in 9 ps and then to 100 K, and relaxed it. r²SCAN at 500 eV (PAW, Γ point, dipole correction) then relaxed it for up to 12 steps, towards 0.12 eV/Å. Atoms tagged 0 stayed where the potentials put them, and those tagged 2 moved as one body. The undoped stacks' and crystalline oxides' values were calculated beforehand in the DFT code, with the same PAW files. A threshold shift is the vacuum step of a blank, which is the same stack with a layer of HfO₂, less this stack's.", "check_against_measurements": "This method missed its check: for six elements, differences between mean shifts were 0.32 V off, where 0.25 was allowed and predicting no change gives 0.44. That supports a large change's direction, and not its size. The other quantities are unchecked. Measured with Al alone, in other stacks: +40 mV for each 10¹⁴/cm² (Suarez-Segovia et al., IEEE Electron Device Letters), and +0.12 V for 0.56 nm of its oxide (Zheng et al., IEEE Transactions on Electron Devices, 2022). No measured shift was compared for V.", "limits": "There is no silicon channel, gate metal or fixed charge, and the layer was put at the interface by hand. The potentials have no explicit long-range electrostatics. PET-MAD's energies favour large dipoles more than r²SCAN's do, so it probably exaggerates differences between layers. The slab's free faces can set its gap. The melt's height is fixed by an assumed volume for each oxide, which the added thickness mostly repeats.", "note": "This is one small glass. Its step scatters from glass to glass by 0.6 to 1.2 V, depending on the layer, so only the mean of many is a prediction. A state's shares are as the DFT code divides it among the atoms, and another division would give other shares.", "zero_of_the_shifts": "The blank only adds HfO₂ to HfO₂, which should shift nothing, yet its vacuum step lies 0.26 ± 0.05 V from that of the stack with no layer, for an unknown cause. So the zero of these shifts is unsure by about that much, and those from the blank were mostly more negative than the measured ones.", "threshold_shift_of_all_cells_V": {"mean": 0.284, "standard_error": 0.077, "cells": 127, "mean_from_the_stack_with_no_layer": 0.555}, "r2SCAN": {"vacuum_step_hafnia_less_silica_eV": -1.479, "slab_gap_eV": 1.688, "highest_filled_state_shares": {"O": 0.95, "Si": 0.0, "Hf": 0.05, "Al": 0.0, "V": 0.0}, "lowest_empty_state_shares": {"O": 0.22, "Si": 0.0, "Hf": 0.03, "Al": 0.0, "V": 0.75}, "threshold_shift_V": 0.706, "largest_force_left_eV_per_angstrom": 0.091, "dopants": {"Al": {"effective_coordination_number": 4.08, "oxygen_bond_angstrom": 1.784, "share_of_its_oxygens_on_Si": 0.16, "share_of_its_oxygens_on_Hf": 0.84}, "V": {"effective_coordination_number": 4.33, "oxygen_bond_angstrom": 1.782, "share_of_its_oxygens_on_Si": 0.0, "share_of_its_oxygens_on_Hf": 1.0}}, "Si_O_Si_bridges": 44, "oxygens_on_one_Si": 8, "O_O_bonds": 0}, "structure_from_the_learned_potentials": {"cell_angstrom": [10.5, 10.5, 29.0], "elements": "O O O O O O Si O O O O Si O Si O O O O O O Si Si O O O Si O O Si Si O O Si O O O Si Si O O O Si O Si O Si O O O O O Si Si Si O O Si Si O Si O Si O Si O O O Si O O O Si O O O Hf O O O Hf Hf Hf O O O Hf Hf O O O O O O O O O O O Hf O O Hf O Hf O Hf O O Hf Hf O O Hf O O Hf Hf Hf O O O O O Hf Hf Hf O O O O O O Hf O O O Hf Hf O O Hf Hf O O O O Al O Al O Al O Al O O V O O O V Al O O Al O O", "tags": "1000110101101101010001000110101111010011010010111001100011011011001000101211222212112122121222211111122121122121211221122221211112122112111222121111111111111111111111", "positions_angstrom": [[0.631, 4.386, 13.564], [0.661, 9.747, 8.266], [6.392, 0.08, 6.001], [7.056, 6.276, 7.891], [9.901, 1.158, 12.056], [6.661, 4.206, 9.685], [3.548, 4.322, 8.513], [1.501, 10.215, 13.899], [1.014, 5.761, 5.643], [1.385, 9.442, 10.779], [7.364, 7.535, 13.027], [2.032, 4.522, 5.942], [4.994, 6.369, 11.938], [7.45, 9.031, 9.782], [0.21, 8.219, 6.148], [8.981, 2.23, 9.629], [8.786, 9.761, 6.991], [3.768, 5.347, 9.747], [6.623, 9.384, 8.415], [3.448, 2.837, 9.16], [7.683, 5.137, 8.822], [5.934, 7.688, 12.178], [4.848, 4.446, 7.543], [6.923, 8.059, 6.066], [3.56, 4.6, 5.29], [9.788, 6.908, 9.434], [5.017, 3.837, 11.625], [0.083, 6.417, 8.054], [1.51, 10.393, 9.488], [8.781, 2.547, 8.015], [8.856, 8.265, 9.395], [2.663, 4.876, 12.037], [0.784, 8.22, 11.642], [4.92, 8.676, 12.988], [0.452, 0.403, 5.888], [2.254, 2.389, 12.87], [10.4, 6.648, 6.444], [6.131, 1.59, 6.568], [0.454, 3.445, 11.18], [8.829, 9.07, 14.75], [1.228, 3.154, 5.493], [1.545, 3.73, 12.377], [7.602, 1.926, 7.128], [0.953, 1.858, 6.454], [0.376, 7.047, 10.614], [5.069, 4.354, 5.937], [8.723, 5.775, 9.876], [6.438, 8.161, 10.709], [5.809, 1.594, 10.455], [2.431, 1.623, 7.063], [10.278, 2.245, 7.508], [10.231, 2.054, 10.717], [6.99, 0.986, 11.468], [3.51, 1.493, 8.256], [5.62, 2.829, 5.616], [5.017, 1.381, 7.722], [8.855, 7.904, 13.586], [6.237, 3.148, 10.845], [8.871, 6.285, 5.958], [4.1, 5.14, 11.341], [0.883, 1.304, 9.872], [7.275, 6.494, 6.299], [7.459, 2.57, 11.802], [0.251, 5.533, 14.598], [2.263, 4.556, 7.554], [8.531, 4.134, 7.883], [7.821, 10.391, 10.584], [10.399, 9.663, 6.82], [6.222, 5.468, 5.544], [3.064, 0.186, 9.065], [1.952, 7.782, 12.642], [7.186, 9.444, 6.88], [2.413, 7.208, 17.923], [3.989, 10.219, 23.698], [3.629, 8.077, 15.639], [9.387, 7.458, 19.571], [9.225, 2.572, 21.696], [7.485, 7.779, 23.652], [7.491, 10.222, 23.7], [5.736, 3.82, 23.28], [5.716, 6.791, 19.189], [7.488, 1.162, 22.175], [8.484, 9.003, 18.609], [5.899, 1.476, 15.452], [3.986, 2.526, 23.647], [7.657, 8.745, 16.7], [3.991, 6.406, 22.174], [9.238, 0.042, 21.886], [9.083, 4.782, 18.628], [3.986, 4.97, 23.706], [3.955, 1.529, 20.051], [2.231, 2.566, 21.695], [0.491, 4.966, 23.71], [9.233, 7.82, 21.695], [5.74, 0.043, 21.883], [9.843, 2.265, 17.628], [10.167, 4.708, 15.931], [2.093, 4.688, 17.345], [2.177, 5.554, 19.306], [8.582, 1.586, 14.544], [2.066, 1.991, 18.15], [5.741, 9.071, 23.272], [5.734, 2.57, 21.692], [3.081, 8.876, 13.842], [7.486, 4.971, 23.71], [9.486, 3.087, 19.548], [1.002, 3.785, 19.727], [0.481, 2.524, 23.651], [9.235, 3.821, 23.285], [3.118, 6.116, 16.292], [5.74, 5.29, 21.89], [4.524, 4.561, 15.69], [7.488, 6.41, 22.18], [1.592, 6.319, 15.044], [8.219, 0.292, 17.043], [2.242, 9.068, 23.273], [0.492, 6.404, 22.178], [9.916, 0.043, 18.407], [3.902, 0.275, 14.183], [2.247, 7.815, 21.688], [7.481, 2.528, 23.653], [3.995, 7.777, 23.646], [9.239, 5.294, 21.898], [1.074, 2.919, 16.581], [3.988, 1.157, 22.172], [10.01, 0.378, 13.855], [0.552, 6.37, 20.116], [0.356, 8.945, 19.407], [0.154, 1.286, 19.963], [0.496, 7.774, 23.644], [6.081, 9.337, 15.517], [2.24, 5.288, 21.888], [9.239, 9.073, 23.278], [3.512, 3.888, 19.589], [10.242, 7.032, 17.675], [0.489, 10.215, 23.703], [7.735, 1.978, 16.147], [5.612, 2.872, 19.621], [7.51, 2.209, 19.669], [2.236, 0.04, 21.884], [0.487, 1.156, 22.177], [2.237, 3.82, 23.28], [0.566, 9.777, 17.03], [5.741, 7.819, 21.688], [0.612, 1.748, 15.012], [7.87, 6.787, 16.706], [4.738, 9.076, 16.7], [7.184, 4.041, 16.404], [9.19, 5.685, 17.121], [4.933, 6.117, 17.391], [5.68, 0.085, 14.256], [6.634, 0.269, 12.845], [4.352, 1.561, 16.441], [3.946, 6.418, 20.037], [9.908, 8.665, 12.515], [5.623, 4.431, 16.976], [4.054, 0.049, 17.167], [5.851, 8.415, 17.936], [6.048, 4.684, 18.917], [2.428, 2.54, 19.703], [2.352, 1.344, 14.255], [9.592, 6.544, 14.079], [2.912, 2.289, 15.718], [1.007, 8.285, 17.858], [7.525, 6.696, 20.047], [5.139, 2.734, 17.593]]}, "structure_after_r2SCAN": {"cell_angstrom": [10.5, 10.5, 29.0], "elements": "O O O O O O Si O O O O Si O Si O O O O O O Si Si O O O Si O O Si Si O O Si O O O Si Si O O O Si O Si O Si O O O O O Si Si Si O O Si Si O Si O Si O Si O O O Si O O O Si O O O Hf O O O Hf Hf Hf O O O Hf Hf O O O O O O O O O O O Hf O O Hf O Hf O Hf O O Hf Hf O O Hf O O Hf Hf Hf O O O O O Hf Hf Hf O O O O O O Hf O O O Hf Hf O O Hf Hf O O O O Al O Al O Al O Al O O V O O O V Al O O Al O O", "tags": "1000110101101101010001000110101111010011010010111001100011011011001000101211222212112122121222211111122121122121211221122221211112122112111222121111111111111111111111", "positions_angstrom": [[0.529, 4.416, 13.43], [0.661, 9.747, 8.266], [6.392, 0.08, 6.001], [7.056, 6.276, 7.891], [9.865, 1.211, 11.988], [6.63, 4.243, 9.678], [3.548, 4.322, 8.513], [1.399, 10.27, 13.773], [1.014, 5.761, 5.643], [1.361, 9.472, 10.768], [7.264, 7.574, 12.98], [2.032, 4.522, 5.942], [4.92, 6.426, 11.919], [7.449, 9.04, 9.765], [0.21, 8.219, 6.148], [8.951, 2.217, 9.611], [8.786, 9.761, 6.991], [3.761, 5.37, 9.723], [6.623, 9.384, 8.415], [3.448, 2.837, 9.16], [7.683, 5.137, 8.822], [5.858, 7.747, 12.119], [4.848, 4.446, 7.543], [6.923, 8.059, 6.066], [3.56, 4.6, 5.29], [9.774, 6.901, 9.418], [4.991, 3.89, 11.623], [0.083, 6.417, 8.054], [1.506, 10.41, 9.472], [8.781, 2.547, 8.015], [8.845, 8.26, 9.385], [2.607, 4.934, 11.976], [0.719, 8.254, 11.598], [4.846, 8.772, 12.881], [0.452, 0.403, 5.888], [2.16, 2.432, 12.699], [10.4, 6.648, 6.444], [6.131, 1.59, 6.568], [0.4, 3.52, 11.04], [8.728, 9.115, 14.641], [1.228, 3.154, 5.493], [1.472, 3.792, 12.248], [7.602, 1.926, 7.128], [0.953, 1.858, 6.454], [0.356, 7.053, 10.594], [5.069, 4.354, 5.937], [8.717, 5.772, 9.88], [6.407, 8.183, 10.662], [5.779, 1.64, 10.408], [2.431, 1.623, 7.063], [10.278, 2.245, 7.508], [10.224, 2.084, 10.656], [6.977, 1.023, 11.388], [3.51, 1.493, 8.256], [5.62, 2.829, 5.616], [5.017, 1.381, 7.722], [8.76, 7.954, 13.483], [6.199, 3.188, 10.829], [8.871, 6.285, 5.958], [4.062, 5.18, 11.317], [0.891, 1.33, 9.84], [7.275, 6.494, 6.299], [7.427, 2.602, 11.76], [0.141, 5.576, 14.442], [2.263, 4.556, 7.554], [8.531, 4.134, 7.883], [7.822, 10.415, 10.532], [10.399, 9.663, 6.82], [6.222, 5.468, 5.544], [3.064, 0.186, 9.065], [1.859, 7.798, 12.616], [7.186, 9.444, 6.88], [2.262, 7.277, 17.734], [3.82, 10.297, 23.464], [3.493, 8.168, 15.499], [9.222, 7.528, 19.342], [9.056, 2.651, 21.463], [7.316, 7.857, 23.419], [7.322, 10.3, 23.467], [5.568, 3.898, 23.047], [5.557, 6.853, 18.99], [7.319, 1.24, 21.942], [8.329, 9.092, 18.428], [5.789, 1.547, 15.246], [3.818, 2.604, 23.414], [7.502, 8.825, 16.541], [3.822, 6.485, 21.941], [9.069, 0.121, 21.653], [8.927, 4.87, 18.417], [3.817, 5.048, 23.472], [3.775, 1.596, 19.827], [2.062, 2.644, 21.462], [0.323, 5.044, 23.477], [9.064, 7.898, 21.461], [5.571, 0.122, 21.65], [9.696, 2.352, 17.409], [10.04, 4.762, 15.765], [1.977, 4.765, 17.156], [2.016, 5.63, 19.106], [8.486, 1.649, 14.409], [1.893, 2.044, 17.93], [5.572, 9.15, 23.039], [5.565, 2.648, 21.459], [2.99, 8.971, 13.713], [7.318, 5.049, 23.476], [9.332, 3.173, 19.325], [0.838, 3.849, 19.517], [0.313, 2.602, 23.417], [9.066, 3.899, 23.051], [2.996, 6.193, 16.108], [5.571, 5.369, 21.657], [4.384, 4.635, 15.473], [7.319, 6.488, 21.947], [1.466, 6.373, 14.886], [8.07, 0.373, 16.854], [2.073, 9.146, 23.04], [0.323, 6.482, 21.944], [9.781, 0.119, 18.178], [3.795, 0.373, 14.008], [2.078, 7.894, 21.455], [7.312, 2.606, 23.42], [3.826, 7.855, 23.412], [9.071, 5.372, 21.664], [0.938, 3.018, 16.38], [3.819, 1.236, 21.939], [9.91, 0.409, 13.77], [0.383, 6.441, 19.888], [0.2, 9.02, 19.171], [0.007, 1.364, 19.74], [0.328, 7.853, 23.411], [5.931, 9.408, 15.362], [2.071, 5.366, 21.654], [9.07, 9.151, 23.044], [3.348, 3.951, 19.35], [10.1, 7.108, 17.443], [0.321, 10.293, 23.47], [7.606, 2.069, 15.972], [5.452, 2.939, 19.388], [7.349, 2.279, 19.428], [2.067, 0.118, 21.651], [0.318, 1.234, 21.944], [2.069, 3.898, 23.047], [0.41, 9.838, 16.79], [5.572, 7.897, 21.455], [0.503, 1.803, 14.848], [7.722, 6.87, 16.53], [4.595, 9.168, 16.552], [7.046, 4.138, 16.178], [9.04, 5.764, 16.911], [4.822, 6.203, 17.168], [5.566, 0.127, 14.083], [6.617, 0.276, 12.744], [4.234, 1.645, 16.208], [3.784, 6.478, 19.813], [9.812, 8.707, 12.413], [5.488, 4.514, 16.75], [3.933, 0.158, 16.979], [5.697, 8.496, 17.778], [5.889, 4.749, 18.702], [2.266, 2.602, 19.472], [2.232, 1.409, 14.092], [9.479, 6.578, 13.937], [2.792, 2.392, 15.524], [0.858, 8.351, 17.634], [7.365, 6.768, 19.828], [5.006, 2.815, 17.368]]}, "run_times": ["melt and quench of 2 cells with the learned potential PET-MAD, 64 runs (166 atoms): 2,394 to 5,449 s each on 4 vCPUs (AMD EPYC, Intel Xeon).", "r²SCAN relaxation, 128 runs (166 atoms): 111 to 646 s each on 16 vCPUs (AMD EPYC, Intel Xeon).", "HSE06 single point, 4 runs (166 atoms): 408 to 1,117 s each on 16 vCPUs (AMD EPYC, Intel Xeon)."]}